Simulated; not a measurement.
{"property": "hyperfine couplings of a paramagnetic defect, as ESR and ENDOR would see them", "host": "SiGe, ordered as zinc blende (the real alloy is random)", "formula": "SiGe", "defect": "Ag on a site of Si", "symbol": "Ag_Si", "charge": -1, "spin_S": "1", "method": "Every coupling is calculated by DFT, and not measured, in the plane-wave PAW program VASP 6.6.1 (a patched build), with the tensors as in Szász, Hornos, Marsman and Gali (Phys. Rev. B 88, 075202). Each is under its method's name: the screened hybrid HSE06; DD-PBE0, an unscreened hybrid with a share of 1/ε∞ = 0.081 of exact exchange (with ε∞ from HSE06 in our DFT code); the meta-GGA r²SCAN; or the GGA PBEsol. With less exact exchange a trapped carrier tends to spread further. The cell has 216 sites, on r²SCAN's lattice from our DFT code, with the Γ point alone, a cutoff of 400 eV and the PAW files Ag_sv_GW, Ge_GW and Si_GW. The starting structure and the spin came from an earlier search over sites, shapes and spins, in r²SCAN and HSE06 in our DFT code. HSE06 relaxed it at that spin, aiming at forces under 0.05 eV/Å. Each method was then made self-consistent at that one structure and spin, from HSE06's orbitals. To show the one k-point's error, which is probably smaller in the hybrids, PBEsol was also run on a 2×2×2 Monkhorst–Pack mesh. The contact term includes VASP's perturbative term for the core's polarisation at Ag, which VASP finds with a GGA's potential in every method. It leaves out the frozen core's polarisation at Ge and Si. No quadrupole coupling is given for Ge, as the field gradient there depends too much on the PAW file or on spin–orbit coupling. No zero-field splitting is given, since this method can't give one for spins on heavier atoms or on separate anions. The calculation is scalar-relativistic, with no spin–orbit coupling, and so has no g shift and no orbital term. It has no vibrations either. Nuclear spins, moments and abundances are from EasySpin's table, after Stone (IAEA INDC(NDS)-0658 and 0650).", "lab_check": "For transition-metal guests' own nuclei, the method missed its check against 28 measured couplings: HSE06's median error in a coupling's size was 39%, with 8 within 30%. DD-PBE0's was 39%, r²SCAN's 51% and PBEsol's 48%. Even the 16 d³ and d⁵ ions of V to Fe, which have little orbital moment, were all too small in size in HSE06, by 30 to 57%. The 5 d⁷ and d⁸ ions of Co, Ni and Cu, whose orbital term is left out, were all too large, by 15 to 216%. For nuclei other than transition-metal guests' own, the method passed its check against 73 measured couplings of 45 centres: HSE06's median error in a coupling's size was 7%, with 65 within 30%. DD-PBE0's was 7%, r²SCAN's 10% and PBEsol's 19%. HSE06's median error in 16 measured quadrupole couplings' sizes was 8%, and 58 of 71 centres had the point group of their source's model. Signs weren't checked, and many of the measured values were read from abstracts or from others' tables. Another 8 measured centres have no finished calculation.", "known_error": "In tests in HSE06 on a few centres, the largest coupling of the atom with the most spin changed by up to 7% in a cell twice as large (5 centres, in SiC, AlN, Si₃N₄ and HfO₂), by up to 3% with a higher cutoff and finer grids (9 centres), and by under 1% when relaxed further (10). In the first two of those tests, weaker couplings changed by up to 11% and 6%. All of those were at the Γ point. For five more centres in smaller cells of InGaZnO₄, In₂O₃ and ZnO, three of them at a mean-value point, the higher cutoff and finer grids changed none by over 4%. In narrower gaps the spin reaches further, and the errors are larger: for Se⁺ in Si, in PBEsol, 512 sites on a mesh changed the nearest Si's coupling by about 20%, and a weaker one by over a factor of two. Each PAW file was tested on a few small radicals or free ions, against all-electron X2C in PySCF in the same functional, with the coupling's operator by our own code. Each isotope below has VASP's error in a for the worst test with s-like spin, and for the worst with pure p or d spin, whose a comes from polarisation alone, where there was such a test. Those errors are percentages of the all-electron HSE06 value, and a positive one lies on the side away from zero. With p or d spin, much of r²SCAN's and PBEsol's difference from HSE06 in a is this error in the core's treatment, so b and the atoms' spins compare the functionals more fairly. The field gradients weren't tested in that way. Quadrupole couplings of B, Zn, Ga, Ge and In may be somewhat off. Searching 47 defects again, with three times the random moves, found a state that was over 0.1 eV lower at 5 of their 154 stable charges (3%), all in oxides.", "definitions": "Couplings are for H = S·A·I, with the state's whole spin S, and include the sign of the isotope's magnetic moment. The isotropic part a is the contact term. The axial part b is half of the dipolar principal value of largest size, so an axial tensor has a + 2b along its axis and a − b across it. At g = 2, 28.0 MHz splits a line by 1 mT. Vzz is the electric field gradient's principal value of largest size, and η is |Vxx − Vyy|/|Vzz|. In the methods other than HSE06, b and Vzz are from the principal values whose axes lie nearest to HSE06's. An atom's spin is the net spin, in electrons, of all the space that is nearer to it than to any other atom, so a vacancy's is shared among its neighbours. The parts by angular momentum are those within its PAW sphere, which misses much of a diffuse orbital and can take in some of a neighbour's. Places are in Å from the defect's middle. They and the axes are in the Cartesian frame of the primitive cell below. A small v is a vacancy.", "notes": ["Another state, with S = 0, was relaxed too, and in HSE06 lies 0.01 eV below this one, which is too close to tell which is the ground state.", "In PBEsol the largest coupling of the atom with the most spin differs between the one k-point and the mesh by 54% of the larger, so the other methods' values may be rough too.", "Spin lies in the d shell of Ag. Except in high-spin d⁵ and octahedral d³, the missing orbital term can change its couplings by up to a factor of three, or even their sign."], "structure_in_HSE06": {"in_words": "One Ag lies on a 4-fold site of Si, with 4 Ge at 2.44 to 2.51 Å.", "atoms_as_element_x_y_z_spin": ["Ag 0.00 0.00 0.00 0.29", "Ge 1.41 -1.40 1.43 0.01", "Ge -1.49 -1.35 -1.48 0.27", "Ge 1.36 1.49 -1.48 0.27", "Ge -1.49 1.49 1.37 0.27"]}, "spin_on_all_atoms_by_element": {"HSE06": {"Ag": 0.29, "Ge": 1.2, "Si": 0.51}, "DD-PBE0": {"Ag": 0.27, "Ge": 1.15, "Si": 0.57}, "r²SCAN": {"Ag": 0.28, "Ge": 1.19, "Si": 0.53}, "PBEsol": {"Ag": 0.25, "Ge": 1.11, "Si": 0.64}, "PBEsol on the mesh": {"Ag": 0.26, "Ge": 1.11, "Si": 0.63}}, "isotopes": {"¹⁰⁷Ag": {"I": "1/2", "γ/2π_MHz/T": -1.731, "natural_abundance_percent": 51.839, "tests_on_radicals": {"with pure d spin": {"all_electron_a_in_HSE06_MHz": 108, "VASP's_error_percent": {"HSE06": 2}}, "with s-like spin": {"all_electron_a_in_HSE06_MHz": -1759, "VASP's_error_percent": {"HSE06": 1, "r²SCAN": 1, "PBEsol": 0}}, "VASP's_error_in_b_in_HSE06_percent": 1}}, "⁷³Ge": {"I": "9/2", "γ/2π_MHz/T": -1.49, "Q_barn": -0.19, "natural_abundance_percent": 7.73, "tests_on_radicals": {"with s-like spin": {"all_electron_a_in_HSE06_MHz": -209, "VASP's_error_percent": {"HSE06": 1, "r²SCAN": -2, "PBEsol": 1}}, "with pure p spin": {"all_electron_a_in_HSE06_MHz": -60.2, "VASP's_error_percent": {"HSE06": -3, "r²SCAN": -14, "PBEsol": 0}}, "VASP's_error_in_b_in_HSE06_percent": 1}}, "²⁹Si": {"I": "1/2", "γ/2π_MHz/T": -8.465, "natural_abundance_percent": 4.6832, "tests_on_radicals": {"with s-like spin": {"all_electron_a_in_HSE06_MHz": -416, "VASP's_error_percent": {"HSE06": 1, "r²SCAN": -5, "PBEsol": 2}}, "with pure p spin": {"all_electron_a_in_HSE06_MHz": -145, "VASP's_error_percent": {"HSE06": 3, "r²SCAN": -15, "PBEsol": 8}}, "VASP's_error_in_b_in_HSE06_percent": -1}}}, "about_the_shells": "No symmetry was imposed on the runs. The approximate point group has those of the crystal's operations that keep the nearby atoms within 0.07 Å (0.2 Å in a flexible network, if its bonds match), and the main spins and their couplings within 15%, in HSE06 or on a mesh if one was run. Spins and tensors are averaged over it, since the supercell and its k-point often have less symmetry than the defect. Where they split like nuclei by more than that, the group found is too low. A shell is the nuclei of one element that lie about as far from the defect's middle and whose principal values match within about 5% of the largest, by symmetry or by chance. Its values are their mean, and its place, neighbours and axis are those of one of them. Only the defect's own atoms, those with the most spin and the most strongly coupled are given, and none that lies nearly as close to the defect's image in the next cell. The values are for one frozen structure, whose spin can be gathered on fewer atoms than ESR finds. A real centre that hops or tunnels between like distortions shows their average, and one on another of the host's sites may differ.", "approximate_point_group": "C3v", "shells": [{"nucleus": "¹⁰⁷Ag", "count": 1, "role": "the defect's own and the one with the most spin in HSE06", "caution": "Some of these results are doubtful; see the notes after them.", "place_Å": "0.00 0.00 0.00", "neighbours": "4 Ge at 2.44 to 2.51 Å", "spin_on_each_atom": {"HSE06": 0.291, "DD-PBE0": 0.274, "r²SCAN": 0.277, "PBEsol": 0.249, "PBEsol on the mesh": 0.258}, "spin_in_its_sphere_in_HSE06": {"s": -0.003, "p": 0.043, "d": 0.074}, "isotropic_a_MHz": {"HSE06": 15.7, "DD-PBE0": 9.8, "r²SCAN": 16.2, "PBEsol": 3.29, "PBEsol on the mesh": 3.67}, "core's_part_of_a_in_HSE06_MHz": 2.13, "axial_b_MHz": {"HSE06": 7.52, "DD-PBE0": 6.7, "r²SCAN": 7.05, "PBEsol": 5.86, "PBEsol on the mesh": 1.62}, "principal_values_in_HSE06_MHz": [30.7, 8.17, 8.17], "axis_of_b_in_HSE06": "-0.58 0.58 -0.58", "notes_on_the_results": {"caution": ["Between the one k-point and the mesh, PBEsol differs by over a third in this shell's largest hyperfine coupling, so every method is rough there."]}}, {"nucleus": "⁷³Ge", "count": 3, "place_Å": "1.36 1.49 -1.48", "from_the_nearest_atom_with_the_most_spin_Å": 2.5, "neighbours": "3 Si at 2.36 to 2.39 Å and 1 Ag at 2.50 Å", "spin_on_each_atom": {"HSE06": 0.269, "DD-PBE0": 0.236, "r²SCAN": 0.249, "PBEsol": 0.205, "PBEsol on the mesh": 0.176}, "spin_in_its_sphere_in_HSE06": {"s": 0.021, "p": 0.139, "d": 0.002}, "isotropic_a_MHz": {"HSE06": -33.6, "DD-PBE0": -27.5, "r²SCAN": -29.7, "PBEsol": -23.4, "PBEsol on the mesh": -19.0}, "axial_b_MHz": {"HSE06": -7.19, "DD-PBE0": -6.22, "r²SCAN": -6.72, "PBEsol": -5.27, "PBEsol on the mesh": -4.42}, "principal_values_in_HSE06_MHz": [-48.0, -26.5, -26.3], "axis_of_b_in_HSE06": "0.62 0.56 -0.56"}, {"nucleus": "²⁹Si", "count": 6, "place_Å": "2.73 0.05 -2.79", "from_the_nearest_atom_with_the_most_spin_Å": 3.9, "neighbours": "4 Ge at 2.39 to 2.41 Å", "spin_on_each_atom": {"HSE06": 0.04, "DD-PBE0": 0.041, "r²SCAN": 0.038, "PBEsol": 0.041, "PBEsol on the mesh": 0.033}, "spin_in_its_sphere_in_HSE06": {"s": 0.001, "p": 0.01, "d": 0.003}, "isotropic_a_MHz": {"HSE06": -5.83, "DD-PBE0": -5.62, "r²SCAN": -7.72, "PBEsol": -5.4, "PBEsol on the mesh": -6.41}, "axial_b_MHz": {"HSE06": -2.01, "DD-PBE0": -1.97, "r²SCAN": -1.92, "PBEsol": -1.84, "PBEsol on the mesh": -1.34}, "principal_values_in_HSE06_MHz": [-9.86, -4.14, -3.5], "axis_of_b_in_HSE06": "0.62 -0.49 -0.61"}, {"nucleus": "²⁹Si", "count": 6, "place_Å": "5.52 0.04 -5.57", "from_the_nearest_atom_with_the_most_spin_Å": 7.84, "neighbours": "4 Ge at 2.40 Å", "spin_on_each_atom": {"HSE06": 0.017, "DD-PBE0": 0.018, "r²SCAN": 0.019, "PBEsol": 0.019, "PBEsol on the mesh": 0.015}, "spin_in_its_sphere_in_HSE06": {"s": 0.001, "p": 0.007}, "isotropic_a_MHz": {"HSE06": -5.06, "DD-PBE0": -5.26, "r²SCAN": -6.68, "PBEsol": -6.12, "PBEsol on the mesh": -4.79}, "axial_b_MHz": {"HSE06": -1.16, "DD-PBE0": -1.21, "r²SCAN": -1.22, "PBEsol": -1.25, "PBEsol on the mesh": -0.81}, "principal_values_in_HSE06_MHz": [-7.37, -3.97, -3.84], "axis_of_b_in_HSE06": "0.65 -0.38 -0.65"}, {"nucleus": "⁷³Ge", "count": 6, "place_Å": "4.13 1.42 -4.18", "from_the_nearest_atom_with_the_most_spin_Å": 6.05, "neighbours": "4 Si at 2.40 to 2.41 Å", "spin_on_each_atom": {"HSE06": 0.032, "DD-PBE0": 0.032, "r²SCAN": 0.032, "PBEsol": 0.031, "PBEsol on the mesh": 0.025}, "spin_in_its_sphere_in_HSE06": {"s": 0.003, "p": 0.018, "d": 0.001}, "isotropic_a_MHz": {"HSE06": -5.4, "DD-PBE0": -5.12, "r²SCAN": -5.9, "PBEsol": -5.26, "PBEsol on the mesh": -4.31}, "axial_b_MHz": {"HSE06": -0.98, "DD-PBE0": -0.95, "r²SCAN": -0.98, "PBEsol": -0.89, "PBEsol on the mesh": -0.7}, "principal_values_in_HSE06_MHz": [-7.36, -4.48, -4.35], "axis_of_b_in_HSE06": "0.61 0.51 -0.60"}, {"nucleus": "²⁹Si", "count": 3, "place_Å": "2.76 -2.76 0.04", "from_the_nearest_atom_with_the_most_spin_Å": 3.9, "neighbours": "4 Ge at 2.37 to 2.41 Å", "spin_on_each_atom": {"HSE06": 0.014, "DD-PBE0": 0.015, "r²SCAN": 0.016, "PBEsol": 0.016, "PBEsol on the mesh": 0.025}, "spin_in_its_sphere_in_HSE06": {"s": 0.001, "p": 0.006}, "isotropic_a_MHz": {"HSE06": -5.04, "DD-PBE0": -4.79, "r²SCAN": -6.6, "PBEsol": -4.78, "PBEsol on the mesh": -5.1}, "axial_b_MHz": {"HSE06": -1.06, "DD-PBE0": -1.11, "r²SCAN": -1.14, "PBEsol": -1.11, "PBEsol on the mesh": -1.18}, "principal_values_in_HSE06_MHz": [-7.15, -3.99, -3.96], "axis_of_b_in_HSE06": "-0.57 0.57 0.58"}, {"nucleus": "⁷³Ge", "count": 1, "caution": "Some of these results are doubtful; see the notes after them.", "place_Å": "1.41 -1.40 1.42", "from_the_nearest_atom_with_the_most_spin_Å": 2.44, "neighbours": "3 Si at 2.36 to 2.37 Å and 1 Ag at 2.44 Å", "spin_on_each_atom": {"HSE06": 0.009, "DD-PBE0": 0.014, "r²SCAN": 0.01, "PBEsol": 0.018, "PBEsol on the mesh": 0.108}, "spin_in_its_sphere_in_HSE06": {"s": -0.004, "p": -0.001, "d": 0.005}, "isotropic_a_MHz": {"HSE06": 6.62, "DD-PBE0": 5.19, "r²SCAN": 4.57, "PBEsol": 3.94, "PBEsol on the mesh": -8.63}, "axial_b_MHz": {"HSE06": 0.17, "DD-PBE0": 0.16, "r²SCAN": 0.18, "PBEsol": 0.16, "PBEsol on the mesh": -2.56}, "principal_values_in_HSE06_MHz": [6.96, 6.46, 6.46], "axis_of_b_in_HSE06": "-0.58 0.58 -0.58", "notes_on_the_results": {"caution": ["Between the one k-point and the mesh, PBEsol differs by over a third in this shell's largest hyperfine coupling, so every method is rough there."]}}, {"nucleus": "⁷³Ge", "count": 3, "place_Å": "-4.22 4.22 1.36", "from_the_nearest_atom_with_the_most_spin_Å": 6.12, "neighbours": "4 Si at 2.39 to 2.40 Å", "spin_on_each_atom": {"HSE06": 0.02, "DD-PBE0": 0.021, "r²SCAN": 0.021, "PBEsol": 0.02, "PBEsol on the mesh": 0.021}, "spin_in_its_sphere_in_HSE06": {"s": 0.002, "p": 0.011, "d": 0.001}, "isotropic_a_MHz": {"HSE06": -3.25, "DD-PBE0": -3.17, "r²SCAN": -3.62, "PBEsol": -3.29, "PBEsol on the mesh": -2.78}, "axial_b_MHz": {"HSE06": -0.65, "DD-PBE0": -0.64, "r²SCAN": -0.68, "PBEsol": -0.61, "PBEsol on the mesh": -0.63}, "principal_values_in_HSE06_MHz": [-4.55, -2.64, -2.56], "axis_of_b_in_HSE06": "0.58 -0.58 -0.58"}], "agreement_between_methods": {"about": "Each is against HSE06. The overlap is 1 − Σ|s − s′|/Σ(|s| + |s′|) over all atoms, and is 1 where their spins are the same. The counts and the mean are over the shells above that have a principal value of 5 MHz or more in HSE06, and the mean is of the changes' sizes, in the principal value whose axis lies nearest to that of HSE06's largest.", "DD-PBE0": {"overlap_of_the_atoms'_spins": 0.94, "shells_with_the_same_sign_of_a": "7 of 7", "same_strongest_shell": true, "mean_change_in_the_largest_principal_value_percent": 11}, "r²SCAN": {"overlap_of_the_atoms'_spins": 0.96, "shells_with_the_same_sign_of_a": "7 of 7", "same_strongest_shell": true, "mean_change_in_the_largest_principal_value_percent": 16}, "PBEsol": {"overlap_of_the_atoms'_spins": 0.88, "shells_with_the_same_sign_of_a": "7 of 7", "same_strongest_shell": true, "mean_change_in_the_largest_principal_value_percent": 21}}, "host_crystal": {"space_group": "F-43m", "primitive_cell_Å": ["2.7734 -2.7734 0.0000", "-2.7734 0.0000 -2.7734", "2.7734 2.7734 0.0000"], "supercell_matrix": [[3, 6, 3], [3, 0, 3], [3, 0, -3]], "nearest_image_Å": 16.6}, "run_times": ["a rough start in PBEsol or PBEsol+U, an HSE06 relaxation, and the couplings in HSE06 and then in the three other methods, and in PBEsol on a mesh, in VASP (216 atoms): 9,655 s on 32 vCPUs (Intel Xeon).", "a rough start in PBEsol or PBEsol+U and an HSE06 relaxation of the other state, in VASP (216 atoms): 6,320 s on 32 vCPUs (Intel Xeon)."]}